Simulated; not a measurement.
{"formula": "K2(H6TeO6)(NO3)2·2H2O", "space_group": "P2_1/c", "property": "electric field gradients and quadrupole couplings", "method": {"name": "r²SCAN", "program": "dft", "known_error": "In our tests on 74 crystals, 83 quadrupole couplings of various elements lay typically 10% from the measured ones, and within 25% four times in five, though small ones can be far off."}, "notes": ["The gradients are for atoms at rest. Vzz is the tensor's principal value of largest size. A coupling is the size of eQVzz/h, for the isotope's tabulated quadrupole moment Q (Stone, IAEA, INDC(NDS)-0833, 2021). A site's number counts its element's sites in the structure's order.", "Spin–orbit coupling is left out, which can move the gradients at and beside Te. In our tests it moved some heavy elements' by next to nothing, and Bi's in Bi₂Se₃ by over half.", "Our tests had no ²H, and no ¹⁴N in a molecule. Where water or a CH₃, NH₃ or NH₄ group turns, a measured coupling is an average, and can be far smaller.", "The remaining notes are on the crystal's structure and ground state.", "The gap in r²SCAN is typically 20 to 30% too narrow, by our tests."], "caution": "Some of these results are doubtful; see the notes after them.", "values": {"sites": {"K": {"Vzz_1e21_V_per_m2": 0.69, "asymmetry": 0.64, "isotope": "39K", "quadrupole_coupling_size_MHz": 1.01, "highest_NQR_line_MHz": 0.54}, "N": {"Vzz_1e21_V_per_m2": 0.42, "asymmetry": 0.39, "Vzz_axis": "towards a neighbouring O", "isotope": "14N", "quadrupole_coupling_size_MHz": 0.209, "highest_NQR_line_MHz": 0.177}, "H1": {"Vzz_1e21_V_per_m2": 2.94, "asymmetry": 0.13, "isotope": "2H", "quadrupole_coupling_size_MHz": 0.203, "highest_NQR_line_MHz": 0.159}, "H2": {"Vzz_1e21_V_per_m2": 3.81, "asymmetry": 0.12, "isotope": "2H", "quadrupole_coupling_size_MHz": 0.263, "highest_NQR_line_MHz": 0.205}, "H3": {"Vzz_1e21_V_per_m2": 3.76, "asymmetry": 0.13, "isotope": "2H", "quadrupole_coupling_size_MHz": 0.26, "highest_NQR_line_MHz": 0.203}, "H4": {"Vzz_1e21_V_per_m2": 3.18, "asymmetry": 0.1, "isotope": "2H", "quadrupole_coupling_size_MHz": 0.22, "highest_NQR_line_MHz": 0.17}, "H5": {"Vzz_1e21_V_per_m2": 3.14, "asymmetry": 0.12, "isotope": "2H", "quadrupole_coupling_size_MHz": 0.217, "highest_NQR_line_MHz": 0.169}, "Te": {"Vzz_1e21_V_per_m2": 3.43, "asymmetry": 0.47}, "O1": {"Vzz_1e21_V_per_m2": -12.5, "asymmetry": 0.9, "isotope": "17O", "quadrupole_coupling_size_MHz": 7.76, "highest_NQR_line_MHz": 2.09}, "O2": {"Vzz_1e21_V_per_m2": -14.2, "asymmetry": 0.8, "isotope": "17O", "quadrupole_coupling_size_MHz": 8.8, "highest_NQR_line_MHz": 2.4}, "O3": {"Vzz_1e21_V_per_m2": -12.4, "asymmetry": 0.92, "isotope": "17O", "quadrupole_coupling_size_MHz": 7.7, "highest_NQR_line_MHz": 2.06}, "O4": {"Vzz_1e21_V_per_m2": -12.7, "asymmetry": 0.9, "isotope": "17O", "quadrupole_coupling_size_MHz": 7.88, "highest_NQR_line_MHz": 2.12}, "O5": {"Vzz_1e21_V_per_m2": 21.8, "asymmetry": 0.56, "isotope": "17O", "quadrupole_coupling_size_MHz": 13.5, "highest_NQR_line_MHz": 3.85}, "O6": {"Vzz_1e21_V_per_m2": 21.2, "asymmetry": 0.92, "isotope": "17O", "quadrupole_coupling_size_MHz": 13.1, "highest_NQR_line_MHz": 3.51}, "O7": {"Vzz_1e21_V_per_m2": 21.3, "asymmetry": 0.9, "isotope": "17O", "quadrupole_coupling_size_MHz": 13.2, "highest_NQR_line_MHz": 3.55}}}, "structure": {"cell": {"a": 6.935, "b": 7.103, "c": 13.161, "beta": 100.87}, "sites": [["K", "4e", 0.492, 0.0189, 0.1607], ["N", "4e", 0.3401, 0.0143, 0.3816], ["H", "4e", 0.0184, 0.0625, 0.8161], ["H", "4e", 0.1202, 0.0896, 0.6638], ["H", "4e", 0.0939, 0.6253, 0.1813], ["H", "4e", 0.1773, 0.1921, 0.5097], ["H", "4e", 0.2382, 0.7387, 0.4673], ["Te", "2a", 0, 0, 0], ["O", "4e", 0.0575, 0.6178, 0.6342], ["O", "4e", 0.1304, 0.5069, 0.217], ["O", "4e", 0.1422, 0.219, 0.0612], ["O", "4e", 0.2438, 0.6, 0.474], ["O", "4e", 0.2547, 0.5152, 0.9576], ["O", "4e", 0.3514, 0.177, 0.349], ["O", "4e", 0.409, 0.6213, 0.8408]], "relaxed_in": "r²SCAN", "starting_structure": "a measured one from the Crystallography Open Database"}, "ground_state": {"method": "r²SCAN", "program": "dft", "energy_above_hull_meV_per_atom": 0, "magnetic_order": "none"}, "notes_on_the_results": {"notes": ["By Löwdin's projections, N's p orbital along the axis of Vzz holds 0.98 electrons, and the two across it 1.07 each on average. These counts move charge from anions to cations, so they compare only between sites with like neighbours, and to about 0.03 electron. In our tests an imbalance of under 0.2 electron followed the gradient poorly.", "Where the asymmetry is near 1, Vzz's sign and axis say little."]}, "run_times": {"this_property": ["r²SCAN single point with electric field gradients (58 atoms, 72 k-points): 20 s on 16 vCPUs (AMD EPYC).", "r²SCAN single point (58 atoms, 72 k-points): 31 s on 16 vCPUs (AMD EPYC).", "Together these used 14 vCPU-minutes."]}}